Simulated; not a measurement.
{"formula": "RbCaMn2Br8", "space_group": "P-3", "property": "orbital make-up of the electronic states", "method": {"name": "r²SCAN+U+rVV10 (U = 1.7 eV on Mn), with Löwdin's projections of the states", "program": "our DFT code", "known_error": "In our tests on eleven compounds of Cr to Ni, VASP's U, which acts on other orbitals than our DFT code's, gave the d states 1 to 9 points more of the valence edge, in one made the lowest empty state another band's, and moved the d states' centre up by up to 0.4 eV and the anion's p down by up to 0.6 in the five where those were compared, while another choice of orbitals often changes a share by 10 to 60% of itself."}, "notes": ["Our DFT code projects the states on free atoms' orbitals, made orthogonal by Löwdin's method, and our own script averages over energy, so counts and shares are approximate.", "A shell's centre is the mean energy of the middle 80% of its filled states, over all its element's atoms, and its marks are the means around their 10% and 90% points. Its count includes its share of the bonds, so a formally empty shell has one too.", "Energies are from the Fermi level, and states are counted down to −12 eV, or −17 for Rb 4p and Br 4p. A shell may have gaps between its marks, so its centre is a mean and needn't be a level. Weight in a distant band can pull a mark far out, and the centre too.", "The U lowers the filled states of the shell that it acts on and raises the empty ones, so these figures depend on its size.", "Densities of states are of both spins, and are converged to about 5%, except beside narrow peaks and in dips. Those at the Fermi level are averaged over about 0.1 eV, so beside a steep edge they take in its tail.", "The empty d shell of Rb isn't projected on, though those of Ca, Sr and Ba are. So the other atoms' figures take in part of that weight, and can read up to about a fifth higher than they would beside one of those three.", "The rest of the states lies in shells that aren't named, such as most elements' outer s, or in no orbital, as between the atoms. Most metals' empty p shells aren't projected on, so their neighbours' counts and shares take in part of that weight.", "The empty d shell of Ca is projected on for the shares, and not for the counts.", "The d shell of Ca is wide enough to take in part of the neighbours' states, so its weight at the Fermi level can be too high.", "These states are calculated without spin–orbit coupling, which would split Br 4p and Rb 4p.", "The remaining notes are on the crystal's structure and ground state.", "r²SCAN+U+rVV10 can choose the wrong magnetic order, or give one to a crystal that really has none."], "caution": "The crystal's structure or ground state is in some doubt; see the notes after the results.", "values": {"filled_shells": {"Rb 4p": {"electrons_per_atom": 6.0, "centre_eV": -9.65, "lower_mark_eV": -9.7, "upper_mark_eV": -9.6}, "Mn 3d": {"electrons_per_atom": 5.2, "centre_eV": -3.09, "lower_mark_eV": -3.8, "upper_mark_eV": -0.7}, "Br 4p": {"electrons_per_atom": 5.6, "centre_eV": -1.62, "lower_mark_eV": -3.2, "upper_mark_eV": -0.5}}, "states_at_the_fermi_level_per_eV_per_atom": 0.8, "mean_states_per_eV_per_atom_in_ranges_from_the_fermi_level": {"−1.5 to 0 eV": 1.4, "−0.3 to 0 eV": 0.79, "0 to 0.3 eV": 0.27, "0 to 1.5 eV": 0.054}, "shares_at_the_fermi_level_percent": {"Br 4p": 84, "Mn 3d": 15, "Ca 3d": 1, "the rest": 1}, "states_at_the_fermi_level_per_eV_per_atom_of_its_element": {"Ca 3d": 0.07, "Mn 3d": 0.7, "Br 4p": 1.0}}, "structure": {"cell": {"a": 6.798, "c": 9.716}, "sites": [["Rb", "1a", 0, 0, 0], ["Ca", "1b", 0, 0, 0.5], ["Mn", "2d", "1/3", "2/3", 0.2487], ["Br", "2d", "1/3", "2/3", -0.0028], ["Br", "6g", 0.0218, 0.3442, 0.6794]], "relaxed_in": "r²SCAN+U+rVV10 (U = 1.7 eV on Mn)", "starting_structure": "a calculated one from the Alexandria database"}, "ground_state": {"method": "r²SCAN+U+rVV10", "program": "our DFT code", "energy_above_hull_meV_per_atom": 117, "magnetic_order": "ferromagnetic"}, "notes_on_the_results": {"notes": ["Within 1.5 eV of the Fermi level the density of states, per eV and atom and averaged over about 0.1 eV, is highest (2.25) at −0.90 eV. It stays above half of that from −1.58 to −0.58 eV, which reaches beyond those 1.5 eV. Within 1.5 eV of the Fermi level it is lowest (0.000) at the upper end of that range.", "The remaining notes are on the crystal's structure and ground state.", "The electrons with a U may settle in several states, and this is the lowest that a search found in this cell.", "The ground state's Fermi level lies about 0.1 eV below a gap of about 4.0 eV, with 1 hole between them for every 12 atoms.", "The crystal comes out as a metal with its U, which suits insulators: a U favours moments, and an order of charges or orbitals that would open a gap can be missed."]}, "run_times": {"this_property": ["Our DFT code, r²SCAN+U+rVV10 single point with density of states, 2 runs (12 atoms, 144 k-points, 847-point k-mesh for the density of states, spin-polarised): 74 to 92 s each on 16 vCPUs (Intel Xeon).", "Of these, the runs added for the analysis of the shells (methods run: r²SCAN+U+rVV10) used 25 vCPU-minutes.", "Of these, the runs added for the analysis of the Fermi level (methods run: r²SCAN+U+rVV10) used 20 vCPU-minutes.", "A calculation may also rest on runs that weren't added for it."]}}